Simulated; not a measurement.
{"formula": "Ti2W2Mn", "space_group": "I4/mmm", "property": "plasma frequency and Fermi velocity", "method": {"name": "r²SCAN", "program": "The DFT code and BoltzTraP2 26.3.1", "known_error": "In our tests on 28 metals, its plasma frequencies missed the measured ones by 13% in the median and were mostly too high, most of all in the magnets Fe and FeSn, at 1.7 and 2.6 times the measured."}, "notes": ["BoltzTraP2 interpolated the bands from 1624 irreducible k-points. The sums over the Fermi surface are at 300 K, without spin–orbit coupling. The plasma frequency is Drude's, unscreened. All electrons are taken to have one mean free path λ, which isn't calculated. Correlations that make electrons heavier are left out.", "These are the figures of the magnetic order that is given, and can change much with that order.", "The remaining notes are on the crystal's structure and ground state.", "r²SCAN can give a metal moments that are too large, or that the real one lacks, and can choose the wrong order."], "values": {"plasma_frequency_eV": 4.9, "rms_fermi_velocity_1e5_m_per_s": 3.8, "resistivity_times_mean_free_path_1e-16_ohm_m2": 8.46, "lowest_plasma_frequency_eV": 3.5, "highest_plasma_frequency_eV": 5.47, "resistivity_times_mean_free_path_along_best_axis_1e-16_ohm_m2": 6.89, "resistivity_times_mean_free_path_along_worst_axis_1e-16_ohm_m2": 15.5, "spin_polarisation_of_current_percent": -21}, "structure": {"cell": {"a": 3.15, "c": 15.643}, "sites": [["Ti", "4e", 0, 0, 0.4018], ["W", "4e", 0, 0, 0.2017], ["Mn", "2a", 0, 0, 0]], "relaxed_in": "r²SCAN", "starting_structure": "a calculated one from the Alexandria database"}, "ground_state": {"method": "r²SCAN", "program": "dft", "energy_above_hull_meV_per_atom": 39, "magnetic_order": "ferromagnetic"}, "notes_on_the_results": {"notes": ["The plasma frequency is 5.47 eV in the ab plane and 3.50 along c, with a root mean square of 4.90.", "The resistivity times λ is 6.89 × 10⁻¹⁶ Ω m² in the ab plane and 15.5 along c, with a harmonic mean of 8.46.", "The mean plasma frequency is 3.09 eV for the majority spin and 3.81 eV for the minority spin, which add in squares. In these sums the two spins have 0.26 and 0.73 states per eV and atom, with root-mean-square velocities of 4.66 and 3.44 × 10⁵ m/s. With one relaxation time, the current's spin polarisation is 21%, in favour of the minority spin."]}, "run_times": {"this_property": ["r²SCAN single point with band energies (5 atoms, 1,152 k-points, bands at 108 k-points, spin-polarised): 19 s on 4 vCPUs (AMD EPYC).", "r²SCAN single point with band energies, 7 runs (5 atoms, 1,152 k-points, spin-polarised): from 10 s (bands at 244 k-points) to 22 s (bands at 812 k-points) on 16 vCPUs (AMD EPYC), summing to 1.8 min.", "BoltzTraP2, band interpolation and Boltzmann transport, 4 runs (5 atoms, 13 bands): from 10 s (108 irreducible k-points) to 32 s (1,624 irreducible k-points) on 4 vCPUs (AMD EPYC), summing to 64 s.", "Together these used 34 vCPU-minutes."]}}